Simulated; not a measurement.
{"series": "Ions by the loss of Cl from IrCl2X, in the gas", "what_changes": "the ligand X", "about": "These values are gathered from the members' own records, and the series may have further members that aren't given here. A pair of members is compared in the methods that have both. The methods disagree on it if two put it in opposite orders, each by more than any stated margin, and it's otherwise too close to tell if one is within that margin. Signs are counted likewise. A percentage is null where the mean size is within the margin. Agreement between methods doesn't show that they're right.", "quantities": [{"quantity": "the threshold at 0 K of dissociative attachment, with the electron on what is lost, in eV", "methods_and_checks": ["A threshold is the least energy that an electron has to bring for the parts at rest, with no barrier or resonance calculated, and a negative one means that the step gives out energy. Single points in PySCF, in a triple-zeta basis with diffuse functions (quadruple zeta for CCSD(T)), on ωB97X-D3(BJ) structures, with a shared spin–orbit shift and, unless the value is vertical, zero-point energy. A member may never have been made. Each ion has the lowest form that any start reached. Other isomers weren't searched for, and may lie lower. Thresholds of attachment aren't checked against measurements."], "members": [{"member": "e⁻ + IrHCl2 → IrHCl + Cl⁻ (X = H)", "ωB97M-V": 0.12, "PBE0-D3(BJ)": 0.34, "r²SCAN-D4": 0.55, "B2GP-PLYP-D3(BJ)": 0.26, "CCSD(T)": 0.25}, {"member": "e⁻ + IrMeCl2 → IrMeCl + Cl⁻ (X = Me)", "note": "The quartet of IrMeCl lies too close to its doublet to be sure of its spin.", "ωB97M-V": -0.02, "PBE0-D3(BJ)": 0.19, "r²SCAN-D4": 0.35, "B2GP-PLYP-D3(BJ)": 0.1, "CCSD(T)": 0.11}, {"member": "e⁻ + IrFCl2 → IrFCl + Cl⁻ (X = F)", "ωB97M-V": -1.17, "PBE0-D3(BJ)": -0.89, "r²SCAN-D4": -0.8, "B2GP-PLYP-D3(BJ)": -1.01, "CCSD(T)": -1.09}, {"member": "e⁻ + IrCl3 → IrCl2 + Cl⁻ (X = Cl)", "ωB97M-V": -1.25, "PBE0-D3(BJ)": -0.95, "r²SCAN-D4": -0.84, "B2GP-PLYP-D3(BJ)": -1.02, "CCSD(T)": -1.13}, {"member": "e⁻ + IrCl2Br → IrClBr + Cl⁻ (X = Br)", "ωB97M-V": -1.18, "PBE0-D3(BJ)": -0.89, "r²SCAN-D4": -0.79, "B2GP-PLYP-D3(BJ)": -0.92, "CCSD(T)": -1.04}, {"member": "e⁻ + IrCl2(NH2) → IrCl(NH2) + Cl⁻ (X = NH2, amido)", "note": "The spin–orbit shift, which is only rough for a transition metal's ions, is 0.32 eV for this value. The quartet of IrCl(NH2) lies too close to its doublet to be sure of its spin. Its own record has more doubts.", "ωB97M-V": -0.5, "PBE0-D3(BJ)": -0.27, "r²SCAN-D4": -0.29, "B2GP-PLYP-D3(BJ)": -0.17, "CCSD(T)": -0.39}, {"member": "e⁻ + IrCl2(OH) → IrCl(OH) + Cl⁻ (X = OH, hydroxo)", "note": "The triplet of IrCl2(OH) lies too close to its singlet to be sure of its spin.", "ωB97M-V": -0.97, "PBE0-D3(BJ)": -0.73, "r²SCAN-D4": -0.68, "B2GP-PLYP-D3(BJ)": -0.72, "CCSD(T)": -0.82}], "agreement": {"margin": 0.05, "all methods": {"on_each_member's_sign": {"agree": 6, "disagree": 0, "too_close_to_tell": 1}, "on_each_pair's_order": {"agree": 18, "disagree": 0, "too_close_to_tell": 3}}, "PBE0-D3(BJ) against ωB97M-V": {"on_each_member's_sign": {"agree": 6, "disagree": 0, "too_close_to_tell": 1}, "on_each_pair's_order": {"agree": 20, "disagree": 0, "too_close_to_tell": 1}, "mean_difference": 0.253, "mean_absolute_difference_as_percent_of_the_mean_size": 34.0, "mean_absolute_difference_in_changes_between_members_as_percent_of_their_mean_size": 6.5}, "r²SCAN-D4 against ωB97M-V": {"on_each_member's_sign": {"agree": 6, "disagree": 0, "too_close_to_tell": 1}, "on_each_pair's_order": {"agree": 18, "disagree": 0, "too_close_to_tell": 3}, "mean_difference": 0.353, "mean_absolute_difference_as_percent_of_the_mean_size": 47.4, "mean_absolute_difference_in_changes_between_members_as_percent_of_their_mean_size": 13.0}, "B2GP-PLYP-D3(BJ) against ωB97M-V": {"on_each_member's_sign": {"agree": 6, "disagree": 0, "too_close_to_tell": 1}, "on_each_pair's_order": {"agree": 19, "disagree": 0, "too_close_to_tell": 2}, "mean_difference": 0.213, "mean_absolute_difference_as_percent_of_the_mean_size": 28.6, "mean_absolute_difference_in_changes_between_members_as_percent_of_their_mean_size": 13.5}, "CCSD(T) against ωB97M-V": {"on_each_member's_sign": {"agree": 6, "disagree": 0, "too_close_to_tell": 1}, "on_each_pair's_order": {"agree": 19, "disagree": 0, "too_close_to_tell": 2}, "mean_difference": 0.123, "mean_absolute_difference_as_percent_of_the_mean_size": 16.5, "mean_absolute_difference_in_changes_between_members_as_percent_of_their_mean_size": 3.9}}}, {"quantity": "the threshold at 0 K of dissociative ionisation, in eV", "methods_and_checks": ["A threshold is the least energy that an electron has to bring for the parts at rest, with no barrier or resonance calculated, and a negative one means that the step gives out energy. Single points in PySCF, in a triple-zeta basis with diffuse functions (quadruple zeta for CCSD(T)), on ωB97X-D3(BJ) structures, with a shared spin–orbit shift and, unless the value is vertical, zero-point energy. A member may never have been made. Each ion has the lowest form that any start reached. Other isomers weren't searched for, and may lie lower. The check that follows covers only the members that are marked as within it. On 16 measured thresholds of dissociative ionisation (of halomethanes, three hydrides and three carbonyls), ωB97M-V is off by a mean of 0.25 eV (2.1%), which passes the limit of 3% that was set beforehand, as do its trends."], "members": [{"member": "e⁻ + IrHCl2 → IrHCl⁺ + Cl + 2 e⁻ (X = H)", "ωB97M-V": 12.76, "PBE0-D3(BJ)": 12.83, "r²SCAN-D4": 13.04, "B2GP-PLYP-D3(BJ)": 12.81, "CCSD(T)": 12.81}, {"member": "e⁻ + IrMeCl2 → IrMeCl⁺ + Cl + 2 e⁻ (X = Me)", "ωB97M-V": 12.19, "PBE0-D3(BJ)": 12.24, "r²SCAN-D4": 12.34, "B2GP-PLYP-D3(BJ)": 12.23, "CCSD(T)": 12.29}, {"member": "e⁻ + IrFCl2 → IrFCl⁺ + Cl + 2 e⁻ (X = F)", "ωB97M-V": 12.7, "PBE0-D3(BJ)": 12.64, "r²SCAN-D4": 12.74, "B2GP-PLYP-D3(BJ)": 12.66, "CCSD(T)": 12.63}, {"member": "e⁻ + IrCl3 → IrCl2⁺ + Cl + 2 e⁻ (X = Cl)", "ωB97M-V": 12.41, "PBE0-D3(BJ)": 12.34, "r²SCAN-D4": 12.45, "B2GP-PLYP-D3(BJ)": 12.38, "CCSD(T)": 12.37}, {"member": "e⁻ + IrCl2Br → IrClBr⁺ + Cl + 2 e⁻ (X = Br)", "note": "The triplet of IrClBr⁺ lies too close to its quintet to be sure of its spin.", "ωB97M-V": 12.32, "PBE0-D3(BJ)": 12.22, "r²SCAN-D4": 12.32, "B2GP-PLYP-D3(BJ)": 12.27, "CCSD(T)": 12.28}, {"member": "e⁻ + IrCl2(NH2) → IrCl(NH2)⁺ + Cl + 2 e⁻ (X = NH2, amido)", "ωB97M-V": 11.89, "PBE0-D3(BJ)": 11.9, "r²SCAN-D4": 11.9, "B2GP-PLYP-D3(BJ)": 12.03, "CCSD(T)": 11.94}, {"member": "e⁻ + IrCl2(OH) → IrCl(OH)⁺ + Cl + 2 e⁻ (X = OH, hydroxo)", "note": "The methods disagree on the spin of IrCl(OH)⁺: the quintet is lower in PBE0-D3(BJ), by up to 0.07 eV. The relaxed IrCl(OH)⁺ is taken as the singlet in every method. The spin–orbit shift, which is only rough for a transition metal's ions, is 0.33 eV for this value. Its own record has more doubts.", "ωB97M-V": 12.11, "PBE0-D3(BJ)": 12.15, "r²SCAN-D4": 12.07, "B2GP-PLYP-D3(BJ)": 12.16, "CCSD(T)": 12.08}], "agreement": {"margin": 0.05, "all methods": {"on_each_member's_sign": {"agree": 7, "disagree": 0}, "on_each_pair's_order": {"agree": 20, "disagree": 0, "too_close_to_tell": 1}}, "PBE0-D3(BJ) against ωB97M-V": {"on_each_member's_sign": {"agree": 7, "disagree": 0}, "on_each_pair's_order": {"agree": 20, "disagree": 0, "too_close_to_tell": 1}, "mean_difference": -0.00857, "mean_absolute_difference_as_percent_of_the_mean_size": 0.5, "mean_absolute_difference_in_changes_between_members_as_percent_of_their_mean_size": 21.2}, "r²SCAN-D4 against ωB97M-V": {"on_each_member's_sign": {"agree": 7, "disagree": 0}, "on_each_pair's_order": {"agree": 20, "disagree": 0, "too_close_to_tell": 1}, "mean_difference": 0.0686, "mean_absolute_difference_as_percent_of_the_mean_size": 0.6, "mean_absolute_difference_in_changes_between_members_as_percent_of_their_mean_size": 32.2}, "B2GP-PLYP-D3(BJ) against ωB97M-V": {"on_each_member's_sign": {"agree": 7, "disagree": 0}, "on_each_pair's_order": {"agree": 20, "disagree": 0, "too_close_to_tell": 1}, "mean_difference": 0.0229, "mean_absolute_difference_as_percent_of_the_mean_size": 0.5, "mean_absolute_difference_in_changes_between_members_as_percent_of_their_mean_size": 20.7}, "CCSD(T) against ωB97M-V": {"on_each_member's_sign": {"agree": 7, "disagree": 0}, "on_each_pair's_order": {"agree": 20, "disagree": 0, "too_close_to_tell": 1}, "mean_difference": 0.00286, "mean_absolute_difference_as_percent_of_the_mean_size": 0.4, "mean_absolute_difference_in_changes_between_members_as_percent_of_their_mean_size": 19.5}}}, {"quantity": "the threshold at 0 K of dissociative attachment, with the electron on what remains, in eV", "methods_and_checks": ["A threshold is the least energy that an electron has to bring for the parts at rest, with no barrier or resonance calculated, and a negative one means that the step gives out energy. Single points in PySCF, in a triple-zeta basis with diffuse functions (quadruple zeta for CCSD(T)), on ωB97X-D3(BJ) structures, with a shared spin–orbit shift and, unless the value is vertical, zero-point energy. A member may never have been made. Each ion has the lowest form that any start reached. Other isomers weren't searched for, and may lie lower. Thresholds of attachment aren't checked against measurements."], "members": [{"member": "e⁻ + IrHCl2 → IrHCl⁻ + Cl (X = H)", "ωB97M-V": 0.98, "PBE0-D3(BJ)": 1.26, "r²SCAN-D4": 1.45, "B2GP-PLYP-D3(BJ)": 1.07, "CCSD(T)": 1.05}, {"member": "e⁻ + IrMeCl2 → IrMeCl⁻ (rearranged) + Cl (X = Me)", "note": "IrMeCl⁻ has 1 stretched or broken C–H bond (2.26 Å) and 1 new Ir–H contact at a bonding distance (1.54 Å). So this value isn't comparable with an intact ion's. The methods disagree on the spin of IrMeCl⁻: the triplet is lower in ωB97M-V, by up to 0.09 eV. The relaxed IrMeCl⁻ is taken as the singlet in every method. ωB97M-V is 0.42 eV from CCSD(T) for this value, so the main value is unsure.", "ωB97M-V": 1.33, "PBE0-D3(BJ)": 1.42, "r²SCAN-D4": 1.43, "B2GP-PLYP-D3(BJ)": 0.91, "CCSD(T)": 0.91}, {"member": "e⁻ + IrFCl2 → IrFCl⁻ + Cl (X = F)", "ωB97M-V": -0.35, "PBE0-D3(BJ)": -0.11, "r²SCAN-D4": 0.09, "B2GP-PLYP-D3(BJ)": -0.34, "CCSD(T)": -0.43}, {"member": "e⁻ + IrCl3 → IrCl2⁻ + Cl (X = Cl)", "ωB97M-V": -0.7, "PBE0-D3(BJ)": -0.37, "r²SCAN-D4": -0.15, "B2GP-PLYP-D3(BJ)": -0.57, "CCSD(T)": -0.67}, {"member": "e⁻ + IrCl2Br → IrClBr⁻ + Cl (X = Br)", "ωB97M-V": -0.7, "PBE0-D3(BJ)": -0.36, "r²SCAN-D4": -0.14, "B2GP-PLYP-D3(BJ)": -0.52, "CCSD(T)": -0.64}, {"member": "e⁻ + IrCl2(NH2) → IrCl(NH2)⁻ + Cl (X = NH2, amido)", "ωB97M-V": 0.81, "PBE0-D3(BJ)": 1.11, "r²SCAN-D4": 1.25, "B2GP-PLYP-D3(BJ)": 1.05, "CCSD(T)": 0.92}, {"member": "e⁻ + IrCl2(OH) → IrCl(OH)⁻ + Cl (X = OH, hydroxo)", "note": "The triplet of IrCl2(OH) lies too close to its singlet to be sure of its spin.", "ωB97M-V": 0.16, "PBE0-D3(BJ)": 0.39, "r²SCAN-D4": 0.53, "B2GP-PLYP-D3(BJ)": 0.27, "CCSD(T)": 0.12}], "agreement": {"margin": 0.05, "all methods": {"on_each_member's_sign": {"agree": 6, "disagree": 1}, "on_each_pair's_order": {"agree": 17, "disagree": 2, "too_close_to_tell": 2}}, "PBE0-D3(BJ) against ωB97M-V": {"on_each_member's_sign": {"agree": 7, "disagree": 0}, "on_each_pair's_order": {"agree": 20, "disagree": 0, "too_close_to_tell": 1}, "mean_difference": 0.259, "mean_absolute_difference_as_percent_of_the_mean_size": 36.0, "mean_absolute_difference_in_changes_between_members_as_percent_of_their_mean_size": 9.5}, "r²SCAN-D4 against ωB97M-V": {"on_each_member's_sign": {"agree": 6, "disagree": 1}, "on_each_pair's_order": {"agree": 19, "disagree": 0, "too_close_to_tell": 2}, "mean_difference": 0.419, "mean_absolute_difference_as_percent_of_the_mean_size": 58.3, "mean_absolute_difference_in_changes_between_members_as_percent_of_their_mean_size": 16.7}, "B2GP-PLYP-D3(BJ) against ωB97M-V": {"on_each_member's_sign": {"agree": 7, "disagree": 0}, "on_each_pair's_order": {"agree": 17, "disagree": 2, "too_close_to_tell": 2}, "mean_difference": 0.0486, "mean_absolute_difference_as_percent_of_the_mean_size": 23.5, "mean_absolute_difference_in_changes_between_members_as_percent_of_their_mean_size": 22.2}, "CCSD(T) against ωB97M-V": {"on_each_member's_sign": {"agree": 7, "disagree": 0}, "on_each_pair's_order": {"agree": 18, "disagree": 1, "too_close_to_tell": 2}, "mean_difference": -0.0386, "mean_absolute_difference_as_percent_of_the_mean_size": 16.1, "mean_absolute_difference_in_changes_between_members_as_percent_of_their_mean_size": 18.8}}}]}